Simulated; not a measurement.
{"formula": "Li5Cu(PO4)(P2O7)", "space_group": "P-1", "property": "relaxed structure and formation energy", "method": {"name": "r²SCAN+U (U = 3 eV on Cu)", "program": "dft", "known_error": "On oxides, oxysalts and halides of mono- and divalent Cu in our tests, each left out of the fit of its elements' energies, it missed measured formation enthalpies by 0.02 eV per atom on average. Its competing phases and elements may have used any of our builds. Put on one zero, their energies agreed within 0.13 meV per atom in nine of ten, but about one magnetic run in fifty ended in another state."}, "notes": ["A learned potential took the relaxation's first steps, and DFT finished it. No distortion of lower symmetry was looked for, except any that an order of spins or orbitals brings, so the crystal may be unstable against one.", "The hull is built from a list of measured and predicted phases of these elements, in the same method. Most of those were relaxed by a learned potential and then loosely by DFT, which in a few left the potential's cell as it was.", "The energies of the metals with a U, and of O₂, F₂ and Cl₂, each have a shift that is fitted to measured formation enthalpies.", "A label such as Li1 counts that element's sites, in the structure's order.", "The formation energy is relative to bcc Li, Cu's fitted energy, black P (measured enthalpies usually start from red P or else from white P, which lies higher) and O₂'s fitted energy.", "In our tests on ten oxides and oxychlorides of divalent Cu, the gap in r²SCAN with a U missed measured ones by 0.4 eV on average, and was from 1.0 too narrow to 0.4 too wide.", "r²SCAN+U can choose the wrong magnetic order, or give one to a crystal that really has none."], "caution": "Some of these results are doubtful; see the notes after them.", "values": {"formation_energy_eV_per_atom": -2.419, "energy_above_hull_meV_per_atom": 35, "band_gap_eV": 2.36, "gap_is_direct": false, "least_direct_gap_eV": 2.45, "density_g_per_cm3": 2.76, "volume_Å3_per_atom": 11.04, "magnetic_order": "ferromagnetic", "kind_of_order_is_decided_in_this_method": false, "net_moment_μB_per_formula_unit": 1.0, "dimensions_of_bonding": 3, "is_polar": false, "nearest_neighbours_Å": {"P–O": 1.51, "Li–O": 1.88, "Cu–O": 1.91}, "neighbours": {"Li1 and Li3": "4 O at 1.90 to 2.05 Å [LiO₄, with angles of 92 to 129°]", "Li2": "4 O (2 at 1.97, 1 at 1.99 and 1 at 2.10 Å) [LiO₄, with angles of 85 to 149°]", "Li4": "6 O (4 at 1.96 to 2.10 and 2 at 2.48 to 2.77 Å)", "Li5": "4 O at 1.88 to 2.06 Å [LiO₄, with angles of 76 to 132°]", "Cu1 and Cu2": "4 O at 1.91 to 1.96 Å [CuO₄ square, angles 86 to 94°]", "P1, P2 and P3": "4 O at 1.51 to 1.64 Å", "O1, O6 and O7": "1 P at 1.53 to 1.54 Å, 1 Cu at 1.91 to 1.96 Å and 1 Li at 1.90 to 2.10 Å", "O2, O4 and O5": "1 P at 1.52 to 1.54 Å and 3 Li at 1.89 to 2.10 Å", "O3 and O9": "1 P at 1.51 to 1.52 Å and 2 Li at 1.88 to 2.02 Å", "O8": "1 P at 1.51 Å and 3 Li (1 at 1.97, 1 at 2.05 and 1 at 2.77 Å)", "O10": "2 P at 1.61 and 1.64 Å (124° apart) and 1 Li at 2.48 Å", "O11": "1 P at 1.58 Å, 1 Cu at 1.93 Å and 2 Li at 1.97 and 2.06 Å"}, "shortest_distances_of_other_pairs_Å": {"Li–P": 2.54, "Li–Li": 2.65, "Li–Cu": 2.87}, "lowest_mixture_of_other_formulas": [{"formula": "Li2CuP2O7", "space_group": "C2/c", "share_of_atoms": 0.6, "formation_energy_eV_per_atom": -2.316, "structure_is_from": "the Materials Project"}, {"formula": "Li3PO4", "space_group": "Pmn2_1", "share_of_atoms": 0.4, "formation_energy_eV_per_atom": -2.662, "structure_is_from": "the Materials Project"}], "energy_above_that_mixture_meV_per_atom": 35}, "structure": {"cell": {"a": 5.656, "b": 7.842, "c": 10.257, "alpha": 99.46, "beta": 99.37, "gamma": 92.75}, "sites": [["Li", "2i", 0.0231, 0.0169, 0.6355], ["Li", "2i", 0.0685, 0.5439, 0.7612], ["Li", "2i", 0.2544, 0.7156, 0.5789], ["Li", "2i", 0.3316, 0.3165, 0.0489], ["Li", "2i", 0.3958, 0.5467, 0.3177], ["Cu", "1a", 0, 0, 0], ["Cu", "1f", 0.5, 0, 0.5], ["P", "2i", 0.2369, 0.6721, 0.0597], ["P", "2i", 0.2393, 0.3282, 0.5071], ["P", "2i", 0.4419, -0.0008, 0.2148], ["O", "2i", 0.0147, 0.7774, 0.0531], ["O", "2i", 0.0421, 0.1919, 0.5184], ["O", "2i", 0.1895, 0.3861, 0.3715], ["O", "2i", 0.2124, 0.5336, 0.1449], ["O", "2i", 0.2701, 0.4838, 0.6237], ["O", "2i", 0.2931, 0.9799, 0.3241], ["O", "2i", 0.3092, 0.0925, 0.1084], ["O", "2i", 0.3097, 0.6069, 0.9266], ["O", "2i", 0.3062, 0.9246, 0.727], ["O", "2i", 0.4659, 0.8049, 0.1392], ["O", "2i", 0.4917, 0.249, 0.5273]], "relaxed_in": "r²SCAN+U (U = 3 eV on Cu)", "before_relaxation": {"source": "a calculated one from the Alexandria database", "space_group": "P-1", "cell": {"a": 5.76, "b": 7.934, "c": 10.468, "alpha": 98.9, "beta": 100.07, "gamma": 92.98}, "sites": [["Li", "2i", 0.0258, 0.015, 0.6344], ["Li", "2i", 0.0728, 0.5436, 0.7624], ["Li", "2i", 0.2587, 0.7141, 0.5778], ["Li", "2i", 0.3319, 0.319, 0.0512], ["Li", "2i", 0.3919, 0.5515, 0.3199], ["Cu", "1a", 0, 0, 0], ["Cu", "1f", 0.5, 0, 0.5], ["P", "2i", 0.2362, 0.6748, 0.0611], ["P", "2i", 0.2368, 0.3289, 0.5079], ["P", "2i", 0.4372, 0.0003, 0.2174], ["O", "2i", 0.0131, 0.7768, 0.0529], ["O", "2i", 0.0402, 0.1928, 0.5177], ["O", "2i", 0.1853, 0.3916, 0.3752], ["O", "2i", 0.2128, 0.5355, 0.1453], ["O", "2i", 0.2729, 0.4808, 0.6253], ["O", "2i", 0.2909, 0.9784, 0.3251], ["O", "2i", 0.3037, 0.0951, 0.1127], ["O", "2i", 0.3098, 0.6121, 0.9306], ["O", "2i", 0.3126, 0.9229, 0.7249], ["O", "2i", 0.4617, 0.8084, 0.1418], ["O", "2i", 0.4868, 0.2487, 0.5264]]}}, "notes_on_the_results": {"notes": ["The lowest orders that were compared lie within 1 meV per magnetic atom of each other, so in this method the crystal would order only below about 10 K, if at all, unless other pairs of spins couple more strongly.", "Through its 4 to 6 O, each Li shares edges with 1 to 2 Li, 0 to 1 Cu and 0 to 2 P, and corners with 1 to 5 Li (Li–O–Li 91 to 130°), 0 to 1 Cu and 2 to 4 P. Through its 4 O, Cu1 shares edges with 2 Li, and corners with 4 P. Through its 4 O, Cu2 shares corners with 6 Li and 4 P. Through its 4 O, P1 shares edges with 2 Li, and corners with 4 Li, 1 Cu and 1 P (P–O–P 124°). Through its 4 O, P2 shares an edge with 1 Li, and corners with 8 Li and 1 Cu. Through its 4 O, P3 shares corners with 5 Li, 2 Cu and 1 P (P–O–P 124°).", "The magnetic order is undecided, since the lowest states are too close to rank with confidence.", "Occupations of the d shells' natural orbitals, out of 1 for each spin, with U = 3 eV on Cu: Cu1, majority 1.00 × 3, 0.99, 0.98 and minority 1.00 × 3, 0.98, 0.32; Cu2, majority 1.00 × 3, 0.99, 0.98 and minority 1.00 × 3, 0.98, 0.34.", "The electrons with a U may settle in several states, and this is the lowest that a search found in this cell.", "The band gap runs from the top of the valence bands at the zone-boundary point k = (0.5, 0, −0.5) in the majority spin to the bottom of the conduction bands at the zone-boundary point k = (0.5, 0.5, −0.5) in the other. The least direct gap within one spin lies at Γ. Here k is in the reciprocal axes of the conventional cell."]}, "run_times": {"relaxation_and_ground_state": ["The learned potential PET-MAD, first guess at the structure, which DFT may not use (40 atoms): 20 s on 4 vCPUs (AMD EPYC).", "r²SCAN+U single point, 25 runs: from 8 s (40 atoms, 12 k-points, spin-polarised, light settings) to 86 s (40 atoms, 96 k-points, spin-polarised) on 16 vCPUs (Intel Xeon), summing to 12 min.", "r²SCAN+U search for the lowest filling of the orbitals (40 atoms, 6 k-points, spin-polarised, light settings): 2.6 min on 4 vCPUs (Intel Xeon).", "r²SCAN+U search for the lowest filling of the orbitals (40 atoms, 8 k-points, spin-polarised, light settings): 15 s on 16 vCPUs (Intel Xeon).", "r²SCAN+U relaxation (40 atoms, 24 k-points, spin-polarised, 8 steps): 57 s on 16 vCPUs (Intel Xeon).", "r²SCAN+U single point with band energies, 2 runs (40 atoms, 96 k-points, spin-polarised): 46 s (bands at 51 k-points) and 86 s (bands at 107 k-points) on 16 vCPUs (Intel Xeon).", "Together these used 4.2 vCPU-hours."]}}